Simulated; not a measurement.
{"formula": "CaGe3S4", "space_group": "Pm", "property": "effective masses", "method": {"name": "r²SCAN+rVV10 without spin–orbit coupling or phonons, as the bare bands' conductivity masses, averaged over each edge's carriers at 300 K", "program": "The DFT code and BoltzTraP2 26.3.1", "known_error": "In our tests against HSE06 with spin–orbit coupling, r²SCAN's mean masses were 8% off for the electrons of 12 semiconductors and 13% off for the holes of nine, which were mostly too light."}, "notes": ["A carrier's mass is the harmonic mean over directions.", "The distance to the next band is the least at one k-point, among the states within 0.1 eV of the edge.", "Coordinates of k are in the reciprocal axes of the conventional cell."], "caution": "The crystal's structure or ground state is in some doubt; see the notes after the results.", "values": {"electron_mass_mₑ": 0.32, "electron_masses_by_direction_mₑ": {"along b": 0.21, "at 7° from a": 0.24, "at 7° from the normal to the ab plane": 3.8}, "electron_density_of_states_mass_mₑ": 0.5, "effective_density_of_conduction_states_at_300_K_per_cm3": 8.9e+18, "conduction_bottom_at": "zone-boundary point k = (0.5, 0, 0)", "distance_to_the_next_conduction_band_eV": 0.53, "hole_mass_mₑ": 0.54, "hole_masses_by_direction_mₑ": {"along b": 0.33, "at 11° from the normal to the bc plane": 0.53, "at 11° from c": 1.6}, "hole_density_of_states_mass_mₑ": 0.99, "effective_density_of_valence_states_at_300_K_per_cm3": 2.5e+19, "valence_top_at": "near k = (0.46, 0, −0.27)", "distance_to_the_next_valence_band_eV": 0.12}, "structure": {"cell": {"a": 4.12, "b": 3.748, "c": 10.706, "beta": 92.09}, "sites": [["Ca", "1a", 0, 0, 0], ["Ge", "1a", 0.189, 0, 0.5147], ["Ge", "1b", 0.5257, 0.5, 0.7244], ["Ge", "1b", 0.7455, 0.5, 0.2347], ["S", "1a", 0.3738, 0, 0.237], ["S", "1a", 0.9108, 0, 0.7269], ["S", "1b", 0.4906, 0.5, 0.9437], ["S", "1b", 0.8341, 0.5, 0.4525]], "relaxed_in": "r²SCAN+rVV10", "starting_structure": "a calculated one from the Open Quantum Materials Database"}, "ground_state": {"method": "r²SCAN+rVV10", "program": "dft", "energy_above_hull_meV_per_atom": 72, "magnetic_order": "none"}, "notes_on_the_results": {"notes": ["The remaining notes are on the crystal's structure and ground state.", "The crystal's relaxation moved far from the starting structure.", "The crystal's strongest bonds, judged by their lengths, formed layers before its relaxation, and now form a three-dimensional network.", "At its size, the gap in r²SCAN+rVV10 is typically 20 to 40% too narrow, by our tests, and can be under half the real one."]}, "run_times": {"this_property": ["r²SCAN+rVV10 single point with band energies, 2 runs (8 atoms, 60 k-points): 8 s (bands at 1 k-point) and 21 s (bands at 98 k-points) on 4 vCPUs.", "r²SCAN+rVV10 single point with band energies, 4 runs (8 atoms, 60 k-points): from 8 s (bands at 255 k-points) to 11 s (bands at 320 k-points) on 16 vCPUs (AMD EPYC), summing to 38 s.", "BoltzTraP2, band interpolation and Boltzmann transport (8 atoms, 4 bands, 570 irreducible k-points): 10 s on 4 vCPUs (AMD EPYC).", "Together these used 13 vCPU-minutes."]}}